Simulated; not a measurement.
{"formula": "KI", "space_group": "Fm-3m", "property": "the optical frequencies, with the atoms that move in each", "method": {"name": "lattice dynamics at Γ, starting from the crystal as relaxed in r²SCANh", "program": "our DFT code", "run_in": "r²SCANh", "as_run": ["Our DFT code calculated the vibrations at Γ by perturbation theory in r²SCANh, for the relaxed crystal."], "in_general": "The harmonic frequencies at the zone centre of the primitive cell are calculated in the ground state's own method and magnetic order, for a metal or an insulator. They leave out the longitudinal shift, anharmonicity and the rest of the zone, so they can't show that a crystal is stable. Against 15 or more crystals' measurements, r²SCAN's and HSE06's highest frequency was typically 2 or 3% off, more if soft. Our DFT code gives the force constants, or VASP the forces on displaced atoms, from which our own scripts take them. The scripts impose the crystal's symmetry and the acoustic sum rule, and find the modes."}, "notes": ["Our DFT code calculated the vibrations at Γ by perturbation theory in r²SCANh, for the relaxed crystal."], "structure": {"cell": {"a": 7.093}, "sites": [["K", "4a", 0, 0, 0], ["I", "4b", 0.5, 0.5, 0.5]], "relaxed_in": "r²SCANh", "starting_structure": "a measured one from the Crystallography Open Database"}, "values": {"lowest_optical_vibration_at_Γ_in_cm⁻¹": 100, "highest_vibration_at_Γ_without_the_longitudinal_shift_in_cm⁻¹": 100}, "notes_on_the_results": {"notes": ["Optical vibrations at Γ in cm⁻¹: 100 (×3). Its kinetic energy is 76% K and 24% I. In a polar crystal these are the transverse frequencies.", "Each element's frequency in cm⁻¹, if one of its atoms moved in every primitive cell, all in step, with the other atoms held, as a root mean square over sites and directions: K 88 and I 49. The root mean square of all the frequencies at Γ, with the three acoustic ones as zero, is 71 cm⁻¹."]}, "run_times": {"this_calculation": ["Our DFT code, r²SCANh DFPT Γ-point phonons with their ground state (2 atoms, 5×5×5 k-mesh): 93 s on 16 vCPUs (Intel Xeon)."]}}